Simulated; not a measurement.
{"formula": "NdCuMgSe3", "space_group": "P2_1/m", "property": "effective masses", "method": {"name": "r²SCAN without spin–orbit coupling or phonons, as the bare bands' conductivity masses, averaged over each edge's carriers at 300 K", "program": "Our DFT code and BoltzTraP2 26.3.1", "known_error": "We have no test with 4f electrons in the core, and in our tests against HSE06 with spin–orbit coupling, r²SCAN's mean masses were 8% off for the electrons of 12 semiconductors and 13% off for the holes of nine, which were mostly too light."}, "notes": ["A carrier's mass is the harmonic mean over directions.", "The distance to the next band is the least at one k-point, among the states within 0.1 eV of the edge.", "Real 4f levels, which are left out, can lie within the gap, and then take the place of a band edge.", "Values are capped at 50 mₑ. A heavier mass is only rough, and the interpolation's noise can make it far too light.", "Coordinates of k are in the reciprocal axes of the conventional cell.", "The remaining notes are on the crystal's structure and ground state.", "Nd is calculated as trivalent, with its 4f electrons held in the core, so their moment and levels are left out. Its PAW file is pslibrary's, regenerated with an added f projector that was set by agreement with VASP.", "r²SCAN puts Cu's and Ag's filled d levels too high, so such a compound's gap is typically 0.6 to 1.1 eV too narrow, and can close."], "caution": "Some of these results are doubtful; see the notes after them.", "values": {"electron_mass_mₑ": 0.45, "electron_masses_by_direction_mₑ": {"along a": 0.31, "along b": 0.39, "normal to the ab plane": 1.2}, "electron_density_of_states_mass_mₑ": 0.51, "effective_density_of_conduction_states_at_300_K_per_cm3": 9.1e+18, "conduction_bottom_at": "zone-boundary point k = (0, 0, 0.5)", "distance_to_the_next_conduction_band_eV": 0.38, "hole_mass_mₑ": 1.1, "hole_masses_by_direction_mₑ": {"along b": 0.39, "at 2° from a": 3.7, "at 2° from the normal to the ab plane": "over 50"}, "hole_density_of_states_mass_mₑ": 2.9, "effective_density_of_valence_states_at_300_K_per_cm3": 1.2e+20, "valence_top_at": "Γ", "distance_to_the_next_valence_band_eV": 0.17}, "structure": {"cell": {"a": 7.997, "b": 3.954, "c": 8.716, "beta": 102.8}, "sites": [["Nd", "2e", 0.1859, 0.25, 0.2443], ["Cu", "2e", 0.075, 0.25, 0.5767], ["Mg", "2e", 0.6608, 0.25, 0.1561], ["Se", "2e", 0.0992, 0.25, 0.8632], ["Se", "2e", 0.5738, 0.25, 0.8431], ["Se", "2e", 0.757, 0.25, 0.4813]], "relaxed_in": "r²SCAN", "starting_structure": "a calculated one from the Alexandria database"}, "ground_state": {"method": "r²SCAN", "program": "our DFT code", "energy_above_hull_meV_per_atom": 12, "magnetic_order_without_4f_moments": "none"}, "notes_on_the_results": {"notes": ["The valence band comes within 0.02 eV of its top at the zone-boundary point k = (0, 0, 0.5) too.", "Holes, whose edge lies at Γ: 0.39 mₑ along b, 3.67 at 2° from a and 84 at 2° from the normal to the ab plane, with a harmonic mean of 1.06. Their band comes within 0.02 eV of that edge at the zone-boundary point k = (0, 0, 0.5), where the gap counts as direct. Their density-of-states mass, with all bands and valleys, is 2.90 mₑ. At the edge's own wavevector, the next band lies 0.27 eV lower. Among the states within 0.1 eV of the edge, that vertical distance falls to about 0.17 eV.", "HSE06 puts a band edge in another valley, so the masses may differ from these."]}, "run_times": {"this_property": ["Our DFT code, r²SCAN single point with band energies, 6 runs (12 atoms, 80 k-points): from 12 s (bands at 64 k-points) to 33 s (bands at 320 k-points) on 16 vCPUs, summing to 2.0 min.", "Our DFT code, r²SCAN single point with band energies (12 atoms, 80 k-points, bands at 1 k-point): 29 s on 4 vCPUs (Intel Xeon).", "BoltzTraP2, band interpolation and Boltzmann transport (12 atoms, 5 bands, 663 irreducible k-points): 24 s on 4 vCPUs (AMD EPYC).", "Together these used 36 vCPU-minutes."]}}